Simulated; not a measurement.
{"formula": "BiMgO3", "space_group": "P2_1/c", "property": "point defect", "of": {"defect": "O vacancy", "site_is_one_of": [["O", "4e", 0.1278, 0.1422, 0.4613], ["O", "4e", 0.2436, 0.6895, 0.3902], ["O", "4e", 0.4135, 0.1346, 0.2716]]}, "method": {"name": "r²SCAN supercell at one k-point, searched from several starting structures in PBEsol, corrected for its size, and set against HSE06's band edges", "program": "VASP 6.6.1, with our DFT code for the band edges and the permittivity, and pydefect 0.10.1 for the correction", "known_error": "Seven anion vacancies' levels were 0.6 eV from measured ones on average; formation energies were 0.5 eV off for Schottky and Frenkel pairs, nearly all in halides, and a like calculation of neutral oxygen vacancies was 0.8 eV off."}, "notes": ["The band edges are HSE06's, by our DFT code, 2.4 eV apart. Aligned by the mean electrostatic potential, HSE06's valence-band top lies 0.50 eV below r²SCAN's, and its conduction-band bottom 0.20 eV above r²SCAN's, whose gap is 1.66 eV with the supercell's settings. These values leave out spin–orbit coupling, which narrows the ground state's gap by 0.14 eV. Unless it is said below, a deep level stays put while those edges move, so its depth changes by that edge's shift.", "The remaining notes are on the crystal's structure and ground state.", "The gap in r²SCAN is typically 20 to 30% too narrow, by our tests.", "With spin–orbit coupling a gap in r²SCAN is usually too narrow, so it needn't be nearer the real one than the gap without."], "caution": "Some of these results are doubtful; see the notes after them.", "values": {"stable_charges": null, "transition_levels": null, "formation_energy_with_fermi_level_at_valence_band_top_eV": null, "formation_energy_with_fermi_level_in_mid_gap_eV": null}, "structure": {"cell": {"a": 5.603, "b": 5.657, "c": 9.811, "beta": 124.61}, "sites": [["Bi", "2a", 0, 0, 0], ["Bi", "2d", 0.5, 0, 0.5], ["Mg", "4e", 0.242, 0.0213, 0.7196], ["O", "4e", 0.1278, 0.1422, 0.4613], ["O", "4e", 0.2436, 0.6895, 0.3902], ["O", "4e", 0.4135, 0.1346, 0.2716]], "relaxed_in": "r²SCAN", "starting_structure": "a guess, made by putting other elements into another crystal's structure, and relaxing or resizing it with learned potentials"}, "ground_state": {"method": "r²SCAN", "program": "our DFT code", "energy_above_hull_meV_per_atom": 117, "magnetic_order": "none"}, "notes_on_the_results": {"notes": ["By its imaginary polar vibration the perfect crystal would distort at 0 K, and these numbers are for the undistorted form.", "Charges from +2 to −2 were calculated, in a supercell of 80 atoms whose images lie 11.2 Å apart. There, at one mean-value k-point, away from Γ, VASP relaxed eight defect structures with PBEsol, and then, with r²SCAN, the best at each charge that the defect held. A relaxation stops, often at its first step in the second functional, once it is predicted to gain under 4 meV more in the first or 8 meV in the second, and that gain is counted. One that runs out of steps may have up to 50 meV left. The size correction (after Kumagai and Oba) uses a static permittivity taken as 31 to over 200 by axis. In our DFT code's perturbation theory with r²SCAN a polar vibration is imaginary, at 73i cm⁻¹, so the crystal has no static permittivity of its own, and that vibration is taken as real and very soft.", "The defect's levels aren't settled, since at a charge of +2, 0 and −2 the whole cell rearranged. Started from the same rearrangement, the perfect supercell falls by 4.90 eV in PBEsol, so at the search's rough settings the crystal itself isn't stable.", "These further numbers aren't settled. States at a charge of +2, 0 and −2 aren't counted, since the whole cell rearranged. If they are counted, then by r²SCAN's own states, at +2, 0 and −2, (+2/−2) lies 0.81 eV above the valence-band top, and the uncounted state at a charge of 0 misses being stable by 0.04 eV. A rearranged cell's energy may include the 4.90 eV that the perfect supercell gains too. The formation energy in mid-gap is then −4.74 eV, under the conditions of growth that favour the defect most.", "The remaining notes are on the crystal's structure and ground state.", "Another structure of this formula, one built by analogy with a form of BaBiO₃, in space group R-3, lies 18 meV per atom below the crystal."]}, "run_times": {"this_property": ["Our DFT code, r²SCAN single point (20 atoms, 36 k-points): 11 s on 4 vCPUs (Intel Xeon).", "Our DFT code, HSE06 single point with band energies (20 atoms, 32 k-points, bands at 3 k-points): 1.8 min on 16 vCPUs (Intel Xeon).", "Our DFT code, r²SCAN single point with band energies (20 atoms, 80 k-points, bands at 4 k-points): 21 s on 4 vCPUs (Intel Xeon).", "Our DFT code, r²SCAN DFPT Γ-point phonons, permittivity and Born charges with their ground state (20 atoms, 75 k-points, further k-points of its own for the field's response): 86 s on 16 vCPUs (AMD EPYC).", "pydefect, finite-size charge corrections, 8 runs: 2 s each on 4 vCPUs (Intel Xeon), summing to 16 s.", "Its runs, timed or not, include those on the perfect crystal, and any on an element, but not those behind its hull of competing phases."]}}